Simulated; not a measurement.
{"formula": "Sc2CoPtGa4", "space_group": "Amm2", "property": "relaxed structure and formation energy", "method": {"name": "r²SCAN", "program": "dft", "known_error": "On magnetic metals in our tests, it missed measured formation enthalpies by 0.08 eV per atom and volumes by 2% on average. Its competing phases and elements may have used any of our builds. Put on one zero, their energies agreed within 0.13 meV per atom in nine of ten, but about one magnetic run in fifty ended in another state."}, "notes": ["A learned potential took the relaxation's first steps, and DFT finished it. No distortion of lower symmetry was looked for, except any that an order of spins or orbitals brings, so the crystal may be unstable against one.", "The values with spin–orbit coupling rest on a further run, with no atom moved and the spins started along c. All the others leave it out.", "The hull is built from a list of measured and predicted phases of these elements, in the same method. Most of those were relaxed by a learned potential and then loosely by DFT, which in a few left the potential's cell as it was.", "In our tests the cohesive energies of 22 transition metals missed by 0.4 eV per atom on average, and a compound carries its elements' errors in proportion.", "The states at the Fermi level are averaged over about 0.1 eV.", "A label such as Sc1 counts that element's sites, in the structure's order.", "The formation energy is relative to hcp Sc (ferromagnetic in r²SCAN, unlike the real metal; the moments lower that metal by about 40 meV per Sc atom), ferromagnetic fcc Co (lower in r²SCAN than its usual form), fcc Pt and α-Ga.", "Our list of phases has no other structure of this formula, so none was compared.", "r²SCAN puts the magnetic metals Cr, Fe and Co too low in energy beside many of their compounds, so one that has been made can seem unstable, most of all where that element is among its competing phases. In our tests, the formation energies of CoSb, Co₂P, Zr₂Co, HfCo₂, FeGe, FeSi and Cr₃Si lay about 0.1 to 0.2 eV per atom above measured ones, but those of Pt's alloys with Cr or Fe (CrPt₃, FePt, FePt₃ and Fe₃Pt) lay about as far below."], "caution": "Some of these results are doubtful; see the notes after them.", "values": {"formation_energy_eV_per_atom": -0.711, "energy_above_hull_meV_per_atom": 43, "cohesive_energy_eV_per_atom": 4.44, "band_gap_eV": 0.0, "states_at_fermi_level_per_eV_per_atom": 0.51, "unenhanced_sommerfeld_coefficient_mJ_per_K2_per_mol_of_atoms": 1.2, "density_g_per_cm3": 8.0, "volume_Å3_per_atom": 16.16, "magnetic_order": "antiferromagnetic", "kind_of_order_is_decided_in_this_method": true, "net_moment_μB_per_formula_unit": 0.0, "formation_energy_with_spin_orbit_eV_per_atom": -0.709, "band_gap_with_spin_orbit_eV": 0.0, "states_at_fermi_level_with_spin_orbit_per_eV_per_atom": 0.52, "dimensions_of_bonding": 3, "is_polar": true, "nearest_neighbours_Å": {"Co–Ga": 2.43, "Ga–Ga": 2.5, "Pt–Ga": 2.55, "Sc–Co": 2.66, "Sc–Pt": 2.75}, "neighbours": {"Sc1": "3 Co (1 at 2.66 and 2 at 2.97 Å), 10 Ga (4 at 2.85, 2 at 3.08 and 4 at 3.12 Å), 2 Pt at 3.50 Å and 2 Sc at 3.59 Å", "Sc2": "3 Pt (1 at 2.75 and 2 at 2.91 Å), 10 Ga (4 at 2.93, 2 at 3.04 and 4 at 3.25 Å), 2 Co at 3.47 Å and 2 Sc at 3.59 Å", "Co": "6 Ga (2 at 2.43 and 4 at 2.50 Å) and 3 Sc (1 at 2.66 and 2 at 2.97 Å)", "Pt": "6 Ga (2 at 2.55 and 4 at 2.57 Å) and 3 Sc (1 at 2.75 and 2 at 2.91 Å)", "Ga1": "2 Ga at 2.50 and 2.68 Å, 2 Co at 2.50 Å, 1 Pt at 2.55 Å and 5 Sc (2 at 2.93, 1 at 3.08 and 2 at 3.12 Å) [2 more Ga at 3.08 Å]", "Ga2": "1 Co at 2.43 Å, 2 Pt at 2.57 Å, 4 Ga (1 at 2.68, 1 at 2.77 and 2 at 3.08 Å) and 5 Sc (2 at 2.85, 1 at 3.04 and 2 at 3.25 Å)"}, "shortest_distances_of_other_pairs_Å": {"Co–Pt": 3.96}, "lowest_mixture_of_other_formulas": [{"formula": "Sc3PtGa5", "space_group": "P-62m", "share_of_atoms": 0.469, "formation_energy_eV_per_atom": -0.868, "structure_is_by_analogy": true}, {"formula": "ScCo6Ga6", "space_group": "Immm", "share_of_atoms": 0.271, "formation_energy_eV_per_atom": -0.296, "structure_is_by_analogy": true}, {"formula": "ScPtGa2", "space_group": "Cmcm", "share_of_atoms": 0.167, "formation_energy_eV_per_atom": -0.954, "structure_is_by_analogy": true}, {"formula": "ScPtGa", "space_group": "Pnma", "share_of_atoms": 0.094, "formation_energy_eV_per_atom": -1.152, "structure_is_from": "the Materials Project"}], "energy_above_that_mixture_meV_per_atom": 43}, "structure": {"cell": {"a": 6.539, "b": 4.117, "c": 9.606}, "sites": [["Sc", "2a", 0, 0, 0], ["Sc", "2b", 0.5, 0, 0.1549], ["Co", "2a", 0, 0, 0.2765], ["Pt", "2b", 0.5, 0, 0.8685], ["Ga", "4c", 0.191, 0, 0.7073], ["Ga", "4c", 0.2879, 0, 0.4367]], "relaxed_in": "r²SCAN", "before_relaxation": {"source": "a calculated one from the Open Quantum Materials Database", "space_group": "Amm2", "cell": {"a": 6.61, "b": 4.128, "c": 9.667}, "sites": [["Sc", "2a", 0, 0, 0], ["Sc", "2b", 0.5, 0, 0.1554], ["Co", "2a", 0, 0, 0.2788], ["Pt", "2b", 0.5, 0, 0.8685], ["Ga", "4c", 0.1918, 0, 0.708], ["Ga", "4c", 0.2877, 0, 0.4387]]}}, "notes_on_the_results": {"notes": ["Only some starts reach its moments, and DFT often gives such a metal moments that the real one lacks, so this one's may not be real."]}, "run_times": {"relaxation_and_ground_state": ["The learned potential PET-OMat, first guess at the structure, which DFT may not use (8 atoms): 11 s on 4 vCPUs (AMD EPYC).", "r²SCAN single point, 10 runs (8 atoms): from 11 s (300 k-points, light settings) to 37 s (240 k-points, spin-polarised, light settings) on 4 vCPUs (AMD EPYC), summing to 3.2 min.", "r²SCAN single point, 7 runs (spin-polarised): from 19 s (16 atoms, 120 k-points, light settings) to 75 s (32 atoms, 80 k-points, light settings) on 16 vCPUs (AMD EPYC), summing to 4.2 min.", "r²SCAN relaxation, 5 runs (spin-polarised): from 24 s (8 atoms, 288 k-points, 5 steps) to 69 s (16 atoms, 400 k-points, 5 steps) on 16 vCPUs (AMD EPYC), summing to 2.9 min.", "r²SCAN single point with band energies (16 atoms, 400 k-points, bands at 174 k-points, spin-polarised): 67 s on 16 vCPUs (AMD EPYC).", "r²SCAN single point with density of states (16 atoms, 105 k-points, 840-point k-mesh for the density of states, spin-polarised): 44 s on 16 vCPUs (AMD EPYC).", "r²SCAN+SOC single point with density of states (16 atoms, 105 k-points, 840-point k-mesh for the density of states): 2.1 min on 16 vCPUs (AMD EPYC).", "Together these used 3.2 vCPU-hours."]}}